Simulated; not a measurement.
{"formula": "BaPbO2", "space_group": "P2_1/c", "property": "refractive index and optical absorption", "method": {"name": "r²SCAN by independent particles, moved to HSE06's gap, without excitons, local fields, phonons or spin–orbit coupling", "program": "dft", "known_error": "In our tests on 54 crystals with direct gaps over 1.2 eV, it missed the refractive index measured below the gap by 3% on average, while Abbe numbers were about a quarter too high, and absorption near the edge was often only half the measured."}, "notes": ["If p, d or f levels of Pb form a band edge, spin–orbit coupling mixes them, which can brighten a weak or forbidden transition, though not one that parity forbids, and can shrink the spread between polarisations.", "The onsets share the error of HSE06's gap. In our tests on 150 semiconductors to which it gave 1 to 4 eV, HSE06 missed the measured gap by 0.3 eV on average, and was up to about 1 eV too narrow in ionic ones.", "Coordinates of k are in the reciprocal axes of the conventional cell.", "The remaining notes are on the crystal's structure and ground state.", "The gap in r²SCAN is typically 20 to 30% too narrow, by our tests."], "caution": "Some of these results are doubtful; see the notes after them.", "values": {"refractive_index_at_long_wavelengths": 2.24, "electronic_permittivity": 5.04, "refractive_index_at_589_nm": 2.37, "refractive_index_at_589_nm_by_polarisation": {"along c": 2.36, "along b": 2.37, "along a": 2.39}, "birefringence_at_long_wavelengths": 0.042, "birefringence_at_589_nm": 0.037, "abbe_number": 12, "onset_of_direct_absorption_at_1_per_μm_eV": 3.09, "onset_above_band_gap_eV": 0.22, "onset_of_direct_absorption_at_10_per_μm_eV": 3.54, "direct_absorption_at_589_nm_per_μm": 0, "efficiency_of_an_ideal_solar_cell_0.5_μm_thick_by_direct_absorption_percent": 3.4}, "structure": {"cell": {"a": 5.33, "b": 11.065, "c": 5.489, "beta": 91.97}, "sites": [["Ba", "4e", 0.0127, 0.1273, 0.2529], ["Pb", "4e", 0.4963, 0.6278, 0.7422], ["O", "4e", 0.0872, 0.1249, 0.7442], ["O", "4e", 0.4759, 0.6769, 0.1369]], "relaxed_in": "r²SCAN", "starting_structure": "a guess, made by putting other elements into another crystal's structure, and relaxing or resizing it with learned potentials"}, "ground_state": {"method": "r²SCAN", "program": "dft", "energy_above_hull_meV_per_atom": 33, "magnetic_order": "none"}, "notes_on_the_results": {"notes": ["Every transition is moved up by 0.46 eV, which makes the least direct gap 3.05 eV, as in HSE06. The band gap in HSE06 is 2.88 eV, and without phonons nothing is absorbed between the two.", "The transition across r²SCAN's least direct gap, at a point near k = (0.5, 0, −0.33), is weak: its Kane energy 2|p|²/m is 0.99 eV, as a mean over polarisations. The first transition at that point whose mean Kane energy is 1 eV or more lies 0.13 eV higher.", "Some polarisation reaches 1 per μm at 3.05 eV, and at 3.62 eV all of them do, a spread of 0.57 eV. The first polarisation lies at 3° from c and the last nearly perpendicular to the bc plane, 89° apart.", "Up to 10 eV, the mean ε₂, smoothed by 0.1 eV, has a peak of 7.0 at 4.8 eV.", "Sunlight (AM1.5G) offers 2.6 mA/cm² above the band gap of 2.88 eV, of which a film 500 nm thick on a mirror, with no reflection at its front, absorbs 1.4 by direct transitions. With only the radiative loss of a perfect absorber with that gap, a film's efficiency would be 3.4%.", "Spin–orbit coupling, which is left out, narrows the least direct gap by 0.15 eV, and may move the onsets by as much.", "The remaining notes are on the crystal's structure and ground state.", "The crystal lies 33 meV per atom above another structure of this formula, one from our own calculations in space group P2_1/c too but with its atoms arranged differently."]}, "run_times": {"this_property": ["HSE06 single point with band energies (16 atoms, 30 k-points, bands at 8 k-points): 46 s on 16 vCPUs (Intel Xeon).", "r²SCAN single point with independent-particle optics (16 atoms, 48 k-points, 24-point k-mesh for the optics, 155 bands, k·p interpolation between the k-points): 57 s on 4 vCPUs (Intel Xeon).", "r²SCAN single point with independent-particle optics (16 atoms, 48 k-points, 1 k-point for the optics, 50 empty bands): 22 s on 4 vCPUs (Intel Xeon).", "Together these used 18 vCPU-minutes."]}}